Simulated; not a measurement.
{"formula": "Fr2LiCrCl6", "space_group": "P-3m1", "property": "magnetic ground state among collinear orders", "method": {"name": "r²SCAN+U+rVV10 (U = 1 eV on Cr)", "program": "dft", "known_error": "On oxides and halides with a U in our tests, it told rightly whether a magnet has a net moment or is an antiferromagnet in 158 of 184, missed measured ordered moments by 0.3 μB on average, and gave an order to 10 of 11 that really have none."}, "notes": ["The moments are spins alone, and a site's is that within a sphere whose radius is about 0.4 of its atom's shortest bond.", "The values with spin–orbit coupling rest on a further run, with no atom moved and the spins started along c. All the others leave it out.", "Nearly all the compounds of Fr from which the hull is built are copies of like elements' compounds, so a missing competing phase is likelier than usual.", "In our tests on five chlorides and bromides, the gap in r²SCAN with a U was up to 1.5 eV too narrow."], "caution": "Some of these results are doubtful; see the notes after them.", "structure": {"cell": {"a": 7.225, "c": 6.005}, "sites": [["Fr", "2d", "1/3", "2/3", 0.2391], ["Li", "1a", 0, 0, 0], ["Cr", "1b", 0, 0, 0.5], ["Cl", "6i", 0.1532, 0.8468, 0.7309]], "relaxed_in": "r²SCAN+U+rVV10 (U = 1 eV on Cr)", "starting_structure": "a guess, made by putting other elements into another crystal's structure, with its cell estimated from like compounds, by learned potentials and a fit to DFT's volumes"}, "values": {"magnetic_order": "antiferromagnetic", "kind_of_order_is_decided_in_this_method": true, "net_moment_μB_per_formula_unit": 0.0, "site_moments_μB": {"Cr": [2.74, -2.74]}, "with_spin_orbit": {"sizes_of_spin_moments_μB": {"Cr": 2.74}}, "without_it_on_the_same_k_points": {"sizes_of_spin_moments_μB": {"Cr": 2.74}}, "list_of_orders": [{"order": "the ground state's order (spins opposed in all of the Cr–Cr pairs at 6.01 Å and 2/3 at 7.22 Å)", "energy_meV_per_magnetic_atom": -1.0}, {"order": "spins opposed in all of the Cr–Cr pairs at 6.01 Å and none at 7.22 Å", "energy_meV_per_magnetic_atom": -0.5}, {"order": "spins opposed in none of the Cr–Cr pairs at 6.01 Å and 2/3 at 7.22 Å", "energy_meV_per_magnetic_atom": -0.4}, {"order": "parallel spins", "energy_meV_per_magnetic_atom": 0}]}, "ground_state": {"method": "r²SCAN+U+rVV10", "program": "dft", "energy_above_hull_meV_per_atom": 0}, "notes_on_the_results": {"notes": ["By their coarse meshes of k-points, the list's energies can be several meV off.", "Spins are opposed in all of the Cr–Cr pairs at 6.01 Å and in 2/3 at 7.22 Å. The spins form alternating (011) layers, 4.3 Å apart. With its spins parallel, the net moment is 3.00 μB per formula unit, which counts the spin outside the spheres too.", "This is the lowest state found from five collinear starts. The list's distances and energies, per Cr, are from rougher runs with fewer k-points, on the structure relaxed from parallel spins. With the full k-points, and relaxed only where that promised a gain, this state lies 1.0 meV per Cr below parallel spins. Relaxing this order promised next to no gain, so its structure is the one to which the parallel start relaxed. The list leaves out the state without moments, which lies at +3389."]}}